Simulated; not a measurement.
{"step": "cyclo[C(CH2)CCCCHCH]* → cyclo[C(CH)CCCCHCH]* + H*", "face": "Ru(10-15)", "about": "Part of a network of reactions for the thermal atomic layer deposition of Ru on itself. The slab was cut from the crystal at rev-vdW-DF2's lattice (a = 2.711, c = 4.276 Å), and is 7.2 Å thick, with its lowest 50% of atoms held. It has narrow (0001) terraces, between steps of both close-packed sorts. In rev-vdW-DF2's tests of this slab with Cl, CO and an adatom, a finer k-mesh than the energies' moved an energy of adsorption by up to 0.01 eV (0.6%), a wider cell (where the site was the same) by 0.01 eV (0.6%), and more held layers by 0.13 eV (7.0%), where the percentages are of those energies' mean size.", "method": "Plane-wave PAW DFT in our DFT code. rev-vdW-DF2 made the structures and vibrations, from starts that learned potentials proposed, and r²SCAN+rVV10, optB88-vdW and RPBE are single points on those structures. optB88-vdW is close kin to rev-vdW-DF2, so their agreement shows little, and RPBE has no dispersion, so it binds large fragments too weakly. A star marks what is adsorbed. Each fragment is alone in its cell on a clean face, where a film that grows is crowded and rough. Energies are electronic, with no zero-point energy unless they say so. The slab is Ru80, with its lowest 40 atoms held, in a cell of 1.35 nm² by 25 Å, with a dipole correction. Its k-mesh is 2×2 shifted for structures and 3×3 for energies, which are extrapolated from a Gaussian smearing of 0.2 eV. Each energy had a search for lower electronic states. rev-vdW-DF2's also tested for a magnet, and the other methods have spin only where it found one. Wavenumbers are with the slab held still, so by the reduced mass the stretch of a bond to one of its atoms is too low, by up to about half where that atom is much the lighter. Reactants and products are each at their lowest found, and apart, from runs that aren't among those timed here. Atoms count as bonded within 1.22 times the sum of their covalent radii plus 0.1 Å, and hollows of different stacking aren't told apart.", "search": "The learned potential PET-MAD began 18 scans and 40 guesses with the bonds half made, and refined the lowest, which it also tried at 24 other places. Another learned potential climbed from 32 copies of the lowest tops. DFT tried 2 of the lowest paths, and a lower one may exist. Moves between sites and conformers are taken to be faster than the step. One calculator jumped between all these structures, which is the likely cause of any warning on its trajectory's energy.", "known_errors": ["Against 15 barriers of small molecules on Ru, Rh, Ir and NiAl, derived from measurements (three are those of functionals that match molecular beams, one of them RPBE), the mean absolute error was 0.41 eV (46% of the mean size) in rev-vdW-DF2, 0.50 (55%) in r²SCAN+rVV10, 0.35 (39%) in optB88-vdW and 0.16 (18%) in RPBE. On average rev-vdW-DF2 put the 7 from the gas 0.56 eV (77%) too low, the 5 splittings on the surface 0.29 eV (31%) too low and the 3 recombinations 0.28 eV (22%) too high. In rev-vdW-DF2, 29 differences between them of over 0.2 eV (0.87 on average) were 58% off, and 86% had the right sign. So rev-vdW-DF2 missed our pass mark (0.2 eV and 25%, with differences under 50% off and 85% right in sign). RPBE met it. Trends between faces are barely tested. No measured case had a halogen, a precursor or a large ligand, or was on Mo or a silicide.", "A random 162 steps were searched again on PET-MAD alone, about three times as hard and from another seed. In rev-vdW-DF2 its top was over 0.1 eV lower (about 14% of a typical barrier) in 24, and that much higher in 11. Only 10 of the lower ones were converged saddles that lead to the products, and those were at most 0.5 eV lower.", "As a test of the program alone, VASP made r²SCAN+rVV10 single points on the same structures for 1099 steps of smaller fragments without spin. Its barriers differed from our DFT code's by a mean 0.004 eV (0.6% of their mean size), and by at most 0.03."], "outcome": "The top is a saddle that was converged on DFT's forces, with a negative curvature along its mode. DFT relaxations from its two sides gave the structures before and after it. Those could stop at 0.05 eV/Å, so either may be a shelf and no true minimum.", "top_above_the_reactants_eV": {"rev-vdW-DF2": 0.64, "r²SCAN+rVV10": 0.64, "optB88-vdW": 0.79, "RPBE": 0.83, "range": "0.19 eV, 26% of their mean size (0.15 eV without RPBE)"}, "reaction_energy_eV": {"rev-vdW-DF2": 0.08, "r²SCAN+rVV10": 0.04, "optB88-vdW": 0.16, "RPBE": 0.21, "range": "0.17 eV, 139% of their mean size (0.12 eV without RPBE)", "signs": "agree"}, "rates": {"about": "By transition-state theory, at kT/h over the highest in free energy of the top and the two sides, with no tunnelling, diffusion or count of equivalent paths. Where two fragments meet, a constant is per site, and is to be multiplied by both coverages. The adsorbate's atoms vibrate harmonically on a rigid slab, with imaginary modes and those under 50 cm⁻¹ raised to that, which understates the entropy of what is loosely bound.", "°C": [200, 300, 400], "forward": {"rev-vdW-DF2_zero_point_change_to_the_top_eV": -0.17, "rev-vdW-DF2_prefactor_over_the_top_at_300_°C_per_s": "5.9e+12", "log10_rate_constant_per_s": {"rev-vdW-DF2": [7.7, 8.6, 9.3], "r²SCAN+rVV10": [7.7, 8.6, 9.3], "optB88-vdW": [6.1, 7.3, 8.2], "RPBE": [5.7, 7.0, 7.9], "range": [2.0, 1.6, 1.4], "range_without_RPBE": [1.6, 1.3, 1.1]}}, "backward": {"rev-vdW-DF2_zero_point_change_to_the_top_eV": -0.02, "rev-vdW-DF2_prefactor_over_the_top_at_300_°C_per_s": "6.3e+12", "log10_rate_constant_per_s": {"rev-vdW-DF2": [7.0, 8.0, 8.8], "r²SCAN+rVV10": [6.7, 7.8, 8.5], "optB88-vdW": [6.4, 7.5, 8.3], "RPBE": [6.5, 7.6, 8.4], "range": [0.6, 0.5, 0.5], "range_without_RPBE": [0.6, 0.5, 0.5]}}}, "in_rev-vdW-DF2": {"apart": {"cyclo[C(CH2)CCCCHCH]*": "C to 1 Ru (×4); C to 2 Ru (×3)", "cyclo[C(CH)CCCCHCH]*": "C to 2 Ru (×4); C to 1 Ru (×3)", "H*": "H to 2 Ru"}, "along_the_path": {"before": {"eV_against_the_top_on_the_structures_mesh": -0.64, "parting_C1–H3_Å": 1.1, "bonded": "C to 1 Ru (×4); C to 2 Ru (×3)"}, "top": {"eV_against_the_top_on_the_structures_mesh": 0.0, "parting_C1–H3_Å": 1.57, "bonded": "C to 2 Ru (×4); H to 1 Ru; C to 1 Ru (×3)"}, "after": {"eV_against_the_top_on_the_structures_mesh": -0.11, "parting_C1–H3_Å": 2.04, "bonded": "C to 2 Ru (×4); H to 3 Ru; C to 1 Ru (×3)"}}, "at_the_top": {"bonds_to_the_slab_Å": {"C1–Ru(s)": [2.07, 2.24], "H3–Ru(s)": [1.8], "C4–Ru(s)": [2.46], "C5–Ru(s)": [2.12, 2.13], "C6–Ru(s)": [2.11, 2.17], "C7–Ru(s)": [2.05, 2.28], "C8–Ru(s)": [2.24], "C10–Ru(s)": [2.28]}, "own_bonds_Å": {"C1–C4": 1.47, "C4–C5": 1.47, "C5–C6": 1.45, "C6–C7": 1.47, "C7–C8": 1.45, "C4–C10": 1.44, "C8–C10": 1.43}, "bader_charge_e": -1.33, "bader_charges_e": {"C1": -0.32, "C4": -0.06, "C5": -0.27, "C6": -0.32, "C7": -0.28, "C8": -0.09, "C10": -0.1}, "work_function_eV": {"clean": 4.87, "with_it": 4.51}, "d_band_centre_of_the_bonded_atoms_when_clean_eV": -1.44, "largest_move_of_a_slab_atom_Å": 0.15, "wavenumbers_cm-1": "803i 169 236 240 299 345 360 431 453 462 539 578 594 620 699 757 784 805 854 909 925 1017 1047 1110 1175 1183 1231 1321 1335 1379 2982 3064 3079", "structure_Å": "C1 0.00 0.00 0.78; H2 -0.28 0.73 1.55; H3 -1.43 0.05 0.15; C4 0.07 -1.43 1.11; C5 -0.88 -2.33 0.46; C6 -0.53 -3.73 0.33; C7 0.78 -4.14 0.86; C8 1.38 -3.36 1.93; H9 2.11 -3.79 2.62; C10 1.06 -1.97 2.01; H11 1.58 -1.32 2.71; Ru(s) -0.51 0.08 -1.40; Ru(s) 1.81 0.29 -0.17; Ru(s) 2.02 -2.43 -0.01; Ru(s) -0.21 -2.65 -1.53; Ru(s) -2.56 -1.62 -0.62; Ru(s) -2.29 -4.31 -0.66; Ru(s) 2.28 -5.14 -0.11"}}, "run_times": ["a search for a fragment's poses with the learned potential PET-MAD (91 atoms): 926 s on 16 vCPUs (AMD EPYC).", "a search for a step's saddles with the learned potential PET-MAD (91 atoms): 693 s on 16 vCPUs (AMD EPYC).", "rev-vdW-DF2 search for a saddle and its ends in our DFT code, with the learned potential PET-MAD choosing the steps (91 atoms): 1,256 s on 16 vCPUs (Intel Xeon).", "rev-vdW-DF2 relaxation of a slab in our DFT code (80 atoms): 45 s on 16 vCPUs (AMD EPYC).", "rev-vdW-DF2 single point on a slab in our DFT code, with a search for lower electronic states, 3 runs (80 to 91 atoms): 31 to 621 s each on 16 vCPUs (AMD EPYC, Intel Xeon).", "r²SCAN+rVV10 single point on a slab in our DFT code, with a search for lower electronic states, 2 runs (80 to 91 atoms): 170 to 360 s each on 16 vCPUs (AMD EPYC, Intel Xeon).", "optB88-vdW single point on a slab in our DFT code, with a search for lower electronic states, 2 runs (80 to 91 atoms): 45 to 149 s each on 16 vCPUs (AMD EPYC, Intel Xeon).", "RPBE single point on a slab in our DFT code, with a search for lower electronic states, 2 runs (80 to 91 atoms): 39 to 65 s each on 16 vCPUs (AMD EPYC).", "searches for saddles and their ends with a learned potential, and not DFT (91 atoms): 28 s on one shared H100.", "rev-vdW-DF2 force constants of an adsorbate by finite differences in our DFT code, 2 runs (91 atoms): 854 to 1,303 s each on 16 vCPUs (AMD EPYC, Intel Xeon)."]}